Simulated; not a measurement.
{"material": "amorphous SiO₂/largely crystalline HfO₂ with an oxide layer of 50% Lu and 50% Yb", "family": "dipole layers between amorphous silica and largely crystalline hafnia", "design": {"dopant": "Lu", "codopant": "Yb", "share": 50}, "added_cations_1e14_per_cm2": {"Lu": 3.63, "Yb": 3.63}, "method": "Learned potentials made this structure. NEP89 quenched the two films, and PET-MAD relaxed them, and then, with every mass set to 25 u, melted the middle of the stack at 5000 K, held it at 3200 K for 4.5 ps, cooled it to 1400 K in 9 ps and then to 100 K, and relaxed it. r²SCAN in VASP at 420 eV (PAW, Γ point, dipole correction) then relaxed it for up to 12 steps, towards 0.12 eV/Å. Atoms tagged 0 stayed where the potentials put them, and those tagged 2 moved as one body. A threshold shift is the vacuum step of a blank, which is the same stack with a layer of HfO₂, less this stack's. The learned potential is poor for open 4f shells, so it melted Lu in place of Yb, and only the DFT relaxation tells the two apart. There Yb is trivalent, with its 4f electrons held in the core, so their levels are left out of the gap. Our DFT code has no PAW file of Eu, Gd or Yb with 4f in the core, so VASP calculated these cells. The undoped ones are our DFT code's.", "check_against_measurements": "This method missed its check: for six elements, differences between mean shifts were 0.32 V off, where 0.25 was allowed and predicting no change gives 0.44. That supports a large change's direction, and not its size. The other quantities are unchecked. No measured shift was compared for Lu. No measured shift was compared for Yb.", "limits": "There is no silicon channel, gate metal or fixed charge, and the layer was put at the interface by hand. The potentials have no explicit long-range electrostatics. PET-MAD's energies favour large dipoles more than r²SCAN's do, so it probably exaggerates differences between layers. The slab's free faces can set its gap. The melt's height is fixed by an assumed volume for each oxide, which the added thickness mostly repeats.", "note": "This is one small glass. Its step scatters from glass to glass by 0.6 to 1.2 V, depending on the layer, so only the mean of many is a prediction. A state's shares are of its weight inside VASP's PAW spheres, and another division would give other shares.", "zero_of_the_shifts": "The blank only adds HfO₂ to HfO₂, which should shift nothing, yet its vacuum step lies 0.26 ± 0.05 V from that of the stack with no layer, for an unknown cause. So the zero of these shifts is unsure by about that much, and those from the blank were mostly more negative than the measured ones.", "threshold_shift_of_all_cells_V": {"mean": -0.288, "standard_error": 0.083, "cells": 128, "mean_from_the_stack_with_no_layer": -0.023}, "r2SCAN": {"vacuum_step_hafnia_less_silica_eV": -2.142, "slab_gap_eV": 3.439, "highest_filled_state_shares": {"O": 0.96, "Si": 0.01, "Hf": 0.0, "Lu": 0.03, "Yb": 0.0}, "lowest_empty_state_shares": {"O": 0.14, "Si": 0.0, "Hf": 0.86, "Lu": 0.0, "Yb": 0.0}, "threshold_shift_V": 0.996, "largest_force_left_eV_per_angstrom": 0.412, "dopants": {"Lu": {"effective_coordination_number": 5.98, "oxygen_bond_angstrom": 2.231, "share_of_its_oxygens_on_Si": 0.9, "share_of_its_oxygens_on_Hf": 0.24}, "Yb": {"effective_coordination_number": 5.35, "oxygen_bond_angstrom": 2.196, "share_of_its_oxygens_on_Si": 0.55, "share_of_its_oxygens_on_Hf": 0.64}}, "Si_O_Si_bridges": 36, "oxygens_on_one_Si": 24, "O_O_bonds": 0}, "structure_from_the_learned_potentials": {"cell_angstrom": [10.5, 10.5, 29.0], "elements": "O O O O O O O O O Si O O Si Si O Si Si Si O O O O O O O Si O O O O O Si O O O O O O O O O O Si Si Si O Si O O O Si O O O Si Si O O Si Si Si O Si O Si Si O O Si O Si Si O Hf O O Hf Hf Hf O O Hf Hf O O O O Hf O O O O Hf Hf Hf Hf Hf O O O O Hf Hf O O O Hf O Hf O O O Hf Hf O O Hf O O Hf O Hf O O O Hf Hf O O O O O O Hf O O O O O O O O O O O Lu Yb O Lu O O O Lu Lu Yb O Yb O O O O Yb O O", "tags": "01101110110101000101001000100111001000011100110111111101000100000100111121112212122111121122111111222112222212221121222222121221111122122212111111111111111111111111", "positions_angstrom": [[2.528, 2.356, 7.797], [0.573, 8.998, 13.104], [7.809, 10.392, 10.129], [9.384, 2.866, 5.524], [9.505, 1.332, 16.722], [0.871, 2.872, 12.398], [5.681, 0.425, 11.502], [5.701, 1.542, 8.182], [3.396, 2.248, 11.306], [2.755, 7.635, 9.894], [9.777, 0.232, 5.794], [4.991, 2.114, 14.95], [1.121, 2.605, 8.571], [6.858, 9.831, 11.341], [4.651, 5.591, 5.254], [5.046, 5.304, 8.409], [5.757, 1.38, 6.569], [9.115, 9.496, 9.788], [10.267, 6.33, 7.61], [8.833, 4.394, 13.684], [6.161, 8.542, 7.912], [0.676, 4.146, 8.414], [1.865, 0.383, 12.051], [8.3, 8.687, 6.242], [2.06, 7.514, 8.395], [2.782, 2.344, 6.178], [2.578, 7.937, 15.393], [6.246, 7.569, 5.469], [6.214, 5.723, 7.377], [8.898, 7.921, 10.142], [10.232, 10.111, 10.786], [6.254, 6.312, 14.685], [2.756, 3.814, 5.49], [6.211, 10.37, 6.095], [5.704, 3.027, 12.285], [10.495, 1.789, 7.73], [9.468, 9.701, 8.248], [2.093, 6.323, 6.085], [4.251, 1.66, 5.956], [1.703, 8.463, 10.794], [1.139, 1.992, 10.026], [3.916, 8.764, 9.491], [6.706, 8.83, 6.415], [8.045, 3.649, 6.111], [4.108, 8.551, 15.246], [5.682, 5.374, 13.524], [3.29, 5.213, 6.073], [6.188, 8.512, 10.674], [7.724, 9.476, 12.636], [5.217, 6.606, 9.354], [8.845, 0.846, 15.329], [5.293, 4.175, 9.542], [4.576, 8.899, 16.772], [2.545, 1.782, 14.247], [1.117, 7.121, 7.124], [9.131, 5.964, 13.787], [1.428, 1.684, 5.53], [7.371, 4.934, 5.282], [9.78, 4.975, 8.376], [1.822, 1.955, 11.471], [6.162, 5.963, 5.771], [6.855, 2.518, 6.134], [9.676, 9.382, 6.678], [8.59, 4.231, 7.55], [10.389, 1.69, 6.098], [5.415, 8.214, 9.299], [3.717, 4.89, 7.603], [0.492, 8.458, 6.432], [0.961, 9.552, 11.645], [9.348, 5.358, 9.886], [3.462, 2.036, 15.595], [8.644, 6.472, 10.859], [3.427, 9.278, 23.746], [3.315, 4.498, 18.003], [4.945, 3.304, 18.453], [7.227, 2.757, 19.214], [1.678, 2.878, 23.315], [1.678, 8.127, 23.313], [10.179, 2.825, 13.948], [6.929, 6.838, 23.682], [7.593, 3.218, 16.62], [3.427, 5.463, 22.215], [5.178, 8.126, 23.314], [8.366, 10.296, 18.389], [1.827, 5.968, 17.731], [3.148, 3.419, 16.355], [6.88, 5.589, 19.975], [10.431, 0.213, 22.215], [8.64, 5.099, 18.072], [2.297, 3.416, 19.222], [10.425, 4.028, 23.739], [5.176, 9.593, 21.926], [1.434, 1.762, 19.655], [3.341, 9.988, 18.155], [5.24, 6.981, 19.578], [9.47, 3.372, 17.214], [6.622, 4.427, 17.945], [6.826, 0.42, 20.233], [10.428, 6.839, 23.682], [3.429, 1.588, 23.688], [1.678, 4.342, 21.924], [5.372, 1.695, 19.605], [0.869, 7.309, 16.405], [8.68, 9.597, 21.922], [1.68, 1.616, 21.734], [8.681, 6.868, 21.728], [8.678, 2.876, 23.308], [10.429, 9.28, 23.74], [8.573, 1.311, 19.658], [6.925, 4.027, 23.735], [5.174, 1.614, 21.728], [6.929, 1.587, 23.679], [8.707, 6.656, 19.316], [1.869, 7.013, 19.544], [5.178, 6.865, 21.73], [1.658, 8.518, 18.11], [5.176, 2.877, 23.309], [8.677, 4.345, 21.92], [8.683, 1.617, 21.726], [10.427, 5.462, 22.213], [1.68, 6.864, 21.73], [6.928, 0.21, 22.213], [10.391, 0.312, 20.13], [3.428, 4.029, 23.741], [7.99, 9.985, 15.528], [6.927, 5.462, 22.213], [3.428, 0.212, 22.219], [5.359, 7.63, 14.785], [7.805, 6.853, 14.306], [8.212, 2.004, 14.367], [3.394, 5.754, 20.026], [1.574, 0.573, 18.124], [1.681, 9.591, 21.922], [8.679, 8.129, 23.31], [3.727, 8.326, 19.485], [3.428, 6.837, 23.685], [10.428, 1.588, 23.685], [5.175, 4.343, 21.919], [6.909, 7.881, 18.798], [6.928, 9.278, 23.739], [3.416, 0.714, 19.955], [3.908, 9.727, 14.129], [0.034, 6.128, 20.052], [0.217, 9.149, 15.832], [10.238, 6.545, 14.837], [5.206, 5.38, 11.404], [6.552, 3.455, 14.289], [9.467, 6.627, 12.333], [9.126, 8.787, 13.976], [7.185, 5.999, 11.212], [6.426, 5.278, 15.907], [3.255, 6.383, 10.77], [4.426, 1.25, 13.013], [1.755, 10.205, 14.586], [6.702, 9.492, 17.394], [10.206, 0.739, 14.338], [5.289, 2.133, 10.117], [9.747, 7.633, 17.863], [10.106, 2.637, 18.994], [4.985, 5.808, 17.985], [5.272, 0.36, 18.155], [10.344, 9.84, 17.867], [3.177, 0.62, 16.344], [0.149, 3.64, 15.646]]}, "structure_after_r2SCAN": {"cell_angstrom": [10.5, 10.5, 29.0], "elements": "O O O O O O O O O Si O O Si Si O Si Si Si O O O O O O O Si O O O O O Si O O O O O O O O O O Si Si Si O Si O O O Si O O O Si Si O O Si Si Si O Si O Si Si O O Si O Si Si O Hf O O Hf Hf Hf O O Hf Hf O O O O Hf O O O O Hf Hf Hf Hf Hf O O O O Hf Hf O O O Hf O Hf O O O Hf Hf O O Hf O O Hf O Hf O O O Hf Hf O O O O O O Hf O O O O O O O O O O O Lu Yb O Lu O O O Lu Lu Yb O Yb O O O O Yb O O", "tags": "01101110110101000101001000100111001000011100110111111101000100000100111121112212122111121122111111222112222212221121222222121221111122122212111111111111111111111111", "positions_angstrom": [[2.528, 2.356, 7.797], [0.427, 9.198, 13.114], [7.663, 10.442, 10.035], [9.384, 2.866, 5.524], [9.357, 1.82, 16.556], [0.726, 3.13, 12.296], [5.569, 0.599, 11.477], [5.701, 1.542, 8.182], [3.287, 2.351, 11.287], [2.708, 7.764, 9.892], [9.777, 0.232, 5.794], [4.83, 2.486, 14.985], [1.121, 2.605, 8.571], [6.717, 9.969, 11.291], [4.651, 5.591, 5.254], [5.046, 5.304, 8.409], [5.757, 1.38, 6.569], [8.969, 9.522, 9.74], [10.267, 6.33, 7.61], [8.555, 4.788, 13.687], [6.161, 8.542, 7.912], [0.676, 4.146, 8.414], [1.63, 0.568, 12.091], [8.3, 8.687, 6.242], [2.06, 7.514, 8.395], [2.782, 2.344, 6.178], [2.369, 8.351, 15.328], [6.246, 7.569, 5.469], [6.214, 5.723, 7.377], [8.693, 7.945, 10.01], [10.055, 10.112, 10.779], [6.049, 6.731, 14.605], [2.756, 3.814, 5.49], [6.211, 10.37, 6.095], [5.541, 3.306, 12.355], [10.495, 1.789, 7.73], [9.468, 9.701, 8.248], [2.093, 6.323, 6.085], [4.251, 1.66, 5.956], [1.699, 8.676, 10.781], [1.068, 2.007, 10.025], [3.878, 8.848, 9.409], [6.706, 8.83, 6.415], [8.045, 3.649, 6.111], [3.893, 8.967, 15.199], [5.458, 5.756, 13.486], [3.29, 5.213, 6.073], [6.054, 8.601, 10.7], [7.598, 9.717, 12.593], [5.154, 6.636, 9.331], [8.689, 1.269, 15.192], [5.262, 4.207, 9.564], [4.321, 9.383, 16.719], [2.472, 2.151, 14.058], [1.117, 7.121, 7.124], [8.91, 6.351, 13.724], [1.428, 1.684, 5.53], [7.371, 4.934, 5.282], [9.78, 4.975, 8.376], [1.701, 2.119, 11.489], [6.162, 5.963, 5.771], [6.855, 2.518, 6.134], [9.676, 9.382, 6.678], [8.59, 4.231, 7.55], [10.389, 1.69, 6.098], [5.366, 8.247, 9.281], [3.717, 4.89, 7.603], [0.492, 8.458, 6.432], [0.83, 9.677, 11.631], [9.306, 5.387, 9.875], [3.25, 2.453, 15.476], [8.54, 6.521, 10.785], [3.127, 9.891, 23.576], [3.05, 4.991, 17.81], [4.66, 3.822, 18.281], [6.898, 3.344, 19.168], [1.378, 3.49, 23.146], [1.379, 8.739, 23.144], [9.932, 3.244, 13.759], [6.63, 7.45, 23.512], [7.356, 3.64, 16.561], [3.127, 6.075, 22.046], [4.878, 8.738, 23.144], [8.075, 10.9, 18.237], [1.567, 6.471, 17.596], [2.89, 3.852, 16.205], [6.591, 6.158, 19.815], [10.132, 0.826, 22.045], [8.393, 5.597, 17.918], [2.004, 3.966, 19.047], [10.126, 4.641, 23.57], [4.877, 10.206, 21.756], [1.14, 2.323, 19.492], [3.062, 10.509, 18.054], [4.958, 7.516, 19.394], [9.245, 3.873, 17.014], [6.371, 4.924, 17.854], [6.532, 0.995, 20.078], [10.129, 7.451, 23.512], [3.13, 2.201, 23.518], [1.379, 4.955, 21.754], [5.065, 2.248, 19.456], [0.663, 7.819, 16.297], [8.381, 10.21, 21.752], [1.381, 2.228, 21.564], [8.382, 7.48, 21.558], [8.378, 3.488, 23.139], [10.129, 9.893, 23.57], [8.266, 1.904, 19.503], [6.626, 4.639, 23.565], [4.875, 2.226, 21.558], [6.63, 2.2, 23.509], [8.433, 7.182, 19.116], [1.605, 7.529, 19.393], [4.878, 7.478, 21.561], [1.363, 9.023, 17.994], [4.877, 3.489, 23.139], [8.378, 4.958, 21.751], [8.384, 2.23, 21.556], [10.128, 6.074, 22.044], [1.381, 7.477, 21.561], [6.629, 0.823, 22.043], [10.077, 0.913, 19.982], [3.128, 4.642, 23.572], [7.846, 10.409, 15.446], [6.628, 6.075, 22.044], [3.128, 0.824, 22.05], [5.154, 8.033, 14.792], [7.579, 7.266, 14.172], [7.997, 2.399, 14.25], [3.128, 6.304, 19.885], [1.301, 1.073, 18.039], [1.381, 10.203, 21.752], [8.38, 8.741, 23.14], [3.438, 8.85, 19.347], [3.128, 7.45, 23.516], [10.129, 2.2, 23.516], [4.876, 4.956, 21.75], [6.625, 8.423, 18.628], [6.629, 9.891, 23.569], [3.126, 1.276, 19.834], [3.74, 10.129, 14.077], [-0.258, 6.682, 19.9], [0.032, 9.659, 15.72], [9.964, 7.007, 14.802], [5.11, 5.473, 11.398], [6.371, 3.856, 14.325], [9.351, 6.824, 12.236], [8.976, 9.153, 13.961], [7.097, 6.013, 11.17], [6.252, 5.721, 15.845], [3.215, 6.548, 10.816], [4.401, 1.579, 13.011], [1.576, 10.632, 14.419], [6.437, 10.065, 17.266], [10.023, 1.166, 14.166], [5.134, 2.175, 10.025], [9.446, 8.187, 17.717], [9.817, 3.187, 18.81], [4.708, 6.306, 17.837], [4.959, 0.905, 18.026], [10.057, 10.388, 17.715], [2.847, 1.058, 16.223], [-0.06, 4.043, 15.44]]}, "run_times": ["melt and quench of 2 cells with the learned potential PET-MAD, 64 runs (164 atoms): 2,031 to 5,452 s each on 4 vCPUs (AMD EPYC, Intel Xeon).", "r²SCAN relaxation in VASP, 128 runs (164 atoms): 2,058 to 8,592 s each on 16 vCPUs (AMD EPYC, Intel Xeon).", "HSE06 single point in VASP, 4 runs (164 atoms): 1,301 to 2,022 s each on 16 vCPUs (AMD EPYC, Intel Xeon)."]}